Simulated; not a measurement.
{"formula": "Cs3Ag2SrBr9", "space_group": "P-3m1", "property": "band gap", "method": {"name": "HSE06, without phonons or spin–orbit coupling", "program": "dft", "known_error": "In our tests HSE06 closed several narrow gaps, of up to 0.3 eV, and an optical one of 0.75 eV. A zero can also be false where the real crystal has a lower symmetry."}, "notes": ["The calculation keeps the crystal's symmetry, so it could miss a gap that needs orbitals or charges to order, or atoms to pair."], "caution": "The crystal's structure or ground state is in some doubt; see the notes after the results.", "values": {"band_gap_eV": 0.0}, "structure": {"cell": {"a": 7.813, "c": 9.681}, "sites": [["Cs", "1a", 0, 0, 0], ["Cs", "2d", "1/3", "2/3", 0.3304], ["Ag", "2d", "1/3", "2/3", 0.8492], ["Sr", "1b", 0, 0, 0.5], ["Br", "3e", 0.5, 0, 0], ["Br", "6i", 0.1733, 0.8267, 0.6823]], "relaxed_in": "r²SCAN+rVV10", "starting_structure": "a calculated one from the Alexandria database"}, "ground_state": {"method": "r²SCAN+rVV10", "program": "dft", "energy_above_hull_meV_per_atom": 56, "band_gap_eV": 0.0, "magnetic_order": "none"}, "notes_on_the_results": {"notes": ["The remaining notes are on the crystal's structure and ground state.", "The ground state's Fermi level lies about 0.2 eV below a gap of about 3.2 eV, with 2 holes between them for every 15 atoms.", "By the formula's charges, there are holes on its Ag or its anions, which r²SCAN+rVV10 may spread too far. So the real crystal may have moments or a gap, as most other salts with such holes do in our calculations."]}, "run_times": {"this_property": ["HSE06 single point with band energies (15 atoms, 36 k-points, bands at 5 k-points): 51 s on 16 vCPUs (Intel Xeon).", "HSE06 single point (15 atoms, 36 k-points): 21 s on 16 vCPUs (Intel Xeon).", "Together these used 19 vCPU-minutes."]}}